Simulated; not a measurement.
{"formula": "TiMoAuAl", "space_group": "Pmmm", "property": "optical response and colour of a metal", "method": {"name": "r²SCAN", "program": "dft", "known_error": "In our tests on 21 metals, its reflectance near 633 nm missed the measured one by 4 percentage points in the median, but by 19 to 28 in copper, TiN and AuAl₂, and in an earlier test by 38 in VN."}, "notes": ["The spectrum is that of independent particles, without local fields or spin–orbit coupling. The free electrons' damping isn't calculated, but taken as 0.1 eV. The transitions between bands are smeared by 0.1 eV, and their lifetimes, which would smooth peaks and dips, are left out.", "A reflectance is a flat surface's at normal incidence, and the colour is that of its mirror reflection in daylight. They and ε are means over polarisations. The film is free-standing and has that mean ε, and the sunlight is AM1.5G. The sphere is far smaller than the wavelength, and a value for a range is a mean over photon energy. The dip is the lowest clear local minimum from 390 to 750 nm, and its place is only rough.", "r²SCAN puts the filled d bands of Au too high, so any transitions from them begin too low, in a true metal by some tenths of an eV.", "The lowest plasmon is taken as the first energy at which ε₁ rises through zero with an ε₂ under 2, or under 5 if that zero is sharp. The strongest peak of energy loss can lie far higher. Over 8 eV ε₁ often grazes zero, so the plasmon can be many eV wide, and another zero could have counted. Its energy hasn't been tested against measurement."], "values": {"unscreened_plasma_energy_of_free_electrons_eV": 3.93, "least_unscreened_plasma_energy_over_polarisations_eV": 3.07, "polarisation_of_plasmon_and_onset": "along a", "lowest_plasmon_eV": 16.87, "interband_onset_eV": null, "reflectance_percent": {"450 nm": 52, "550 nm": 50, "633 nm": 53, "650 nm": 55}, "permittivity_at_633_nm": {"ε1": -0.13, "ε2": 18}, "dip_in_reflectance": {"wavelength_nm": 530, "reflectance_percent": 50}, "interband_ε2": {"0.5 eV": 50, "0.75 eV": 36, "1 eV": 39, "1.25 eV": 47, "1.5 eV": 36, "2 eV": 18, "3 eV": 19, "5 eV": 8.7}, "plasmonic_quality_−ε1/ε2_at_633_nm": 0.01, "colour_CIELAB": {"L*": 76, "a*": 3, "b*": -2, "C*": 3}, "sunlight_absorbed_by_an_opaque_piece_percent": 42, "daylight_through_a_10_nm_film_percent": 24, "width_of_hyperbolic_range_eV": 0.0, "absorption_of_a_small_sphere_in_water_um2_per_um3": {"400 to 700 nm": 12, "700 to 1350 nm": 4.2}, "mean_interband_ε2_from_800_to_2500_nm": 41}, "structure": {"cell": {"a": 3.423, "b": 4.107, "c": 4.429}, "sites": [["Ti", "1a", 0, 0, 0], ["Mo", "1f", 0.5, 0.5, 0], ["Au", "1d", 0.5, 0, 0.5], ["Al", "1g", 0, 0.5, 0.5]], "relaxed_in": "r²SCAN", "starting_structure": "a calculated one from the Alexandria database"}, "ground_state": {"method": "r²SCAN", "program": "dft", "energy_above_hull_meV_per_atom": 37, "magnetic_order": "none"}, "notes_on_the_results": {"notes": ["The free electrons' plasma energy is 3.93 eV (4.8 along a, 3.8 along b and 3.1 along c). The plasmon is given for light polarised along a, where the crystal conducts best. That polarisation's ε₁ first rises through zero at 1.01 eV, but with an ε₂ of 35 that is too damped to count as a plasmon. The lowest zero that is sharp, or has little loss, is the plasmon at 16.87 eV.", "Up to 8 eV, the mean ε₂ of the transitions between bands has a local peak of 47 at 1.3 eV. For light polarised along a, the ε₂ of the transitions between bands is already over 1 at 0.3 eV, the lowest energy that is looked at, so no onset is given. A clear window, in which it stays under 1 just above the plasmon, is looked for only where the plasmon lies under 5 eV.", "At 633 nm, by axis, ε is −0.92 + 17i along a, −6.2 + 21i along b and 6.8 + 18i along c. Depending on the polarisation, it reflects 52% along a, 61% along b and 47% along c, a contrast of 13 points by the unrounded values.", "The absorption of a small sphere of it in water has no strong, clear peak between 0.5 and 5 eV, but rises to 54 μm² per μm³ by 5 eV. The sphere's plasmon needs ε₁ near −3.5 and a small ε₂.", "From 4.84 eV to 7.76 eV, ε₁ is negative for one polarisation and positive for another, and that is the widest of several such stretches. But to count as hyperbolic it has to be larger in size than ε₂ in both, and no such range is 0.05 eV wide. Within that stretch it comes nearest at 5.37 eV, where ε is −0.62 + 9.4i along a, −2.8 + 11i along b and 1.9 + 7.6i along c."]}, "run_times": {"this_property": ["r²SCAN single point with independent-particle optics (4 atoms, 882 k-points, 441-point k-mesh for the optics, 55 bands, k·p interpolation between the k-points): 31 s on 4 vCPUs (AMD EPYC)."]}}